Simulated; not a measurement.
{"formula": "Eu3SiO6", "space_group": "Cmc2_1", "property": "electric field gradients and quadrupole couplings", "method": {"name": "r²SCAN", "program": "dft", "known_error": "In our tests on 74 crystals, none a known magnet or with a U, 83 quadrupole couplings lay typically 10% from the measured ones, but small ones can be far off, and in four salts with nearly degenerate d orbitals Fe's Mössbauer splittings were mostly 1.6 to 3 times too large."}, "notes": ["The gradients are for atoms at rest. Vzz is the tensor's principal value of largest size. A coupling is the size of eQVzz/h, for the isotope's tabulated quadrupole moment Q (Stone, IAEA, INDC(NDS)-0833, 2021). A site's number counts its element's sites in the structure's order.", "Spin–orbit coupling is left out, which can move the gradients at and beside Eu. In our tests it moved some heavy elements' by next to nothing, and Bi's in Bi₂Se₃ by over half.", "The gradients are those of the magnetic state, whose order, uneven filling of the orbitals or slight distortion can give a site a gradient or an asymmetry that the structure's symmetry forbids. Where it makes a site's atoms differ, the largest is given. An NQR line leaves out the hyperfine field of that order, which would split it.", "The remaining notes are on the crystal's structure and ground state.", "r²SCAN can make the volume of a compound of divalent Eu 5% too small. It also binds trivalent Eu too weakly, by about 0.6 eV for each Eu atom beyond its usual error, in our test against measurement.", "r²SCAN can choose the wrong magnetic order in a metal."], "caution": "Some of these results are doubtful; see the notes after them.", "structure": {"cell": {"a": 9.103, "b": 11.458, "c": 5.483}, "sites": [["Eu", "4a", 0, 0.1026, 0], ["Eu", "8b", 0.1953, 0.3958, 0.0334], ["Si", "4a", 0, 0.3076, 0.5777], ["O", "4a", 0, 0.2922, 0.2807], ["O", "4a", 0, 0.4445, 0.671], ["O", "8b", 0.1424, 0.2459, 0.711], ["O", "8b", 0.1592, 0.012, 0.2699]], "relaxed_in": "r²SCAN", "starting_structure": "a guess, made by putting other elements into another crystal's structure, and relaxing or resizing it with learned potentials"}, "values": {"sites": {"Eu1": {"Vzz_1e21_V_per_m2": null}, "Eu2": {"Vzz_1e21_V_per_m2": null}, "Si": {"Vzz_1e21_V_per_m2": -1.12, "asymmetry": 0.47}, "O1": {"Vzz_1e21_V_per_m2": 5.06, "asymmetry": 0.08, "Vzz_axis": "towards a neighbouring Si", "isotope": "17O", "quadrupole_coupling_size_MHz": 3.13, "highest_NQR_line_MHz": 0.937}, "O2": {"Vzz_1e21_V_per_m2": 3.38, "asymmetry": 0.08, "Vzz_axis": "towards a neighbouring Si", "isotope": "17O", "quadrupole_coupling_size_MHz": 2.09, "highest_NQR_line_MHz": 0.627}, "O3": {"Vzz_1e21_V_per_m2": 3.82, "asymmetry": 0.28, "Vzz_axis": "towards a neighbouring Si", "isotope": "17O", "quadrupole_coupling_size_MHz": 2.37, "highest_NQR_line_MHz": 0.699}, "O4": {"Vzz_1e21_V_per_m2": 0.48, "asymmetry": 0.75, "Vzz_axis": "at 59° to its shortest bond (to Eu)", "isotope": "17O", "quadrupole_coupling_size_MHz": 0.299, "highest_NQR_line_MHz": 0.082}}}, "ground_state": {"method": "r²SCAN", "program": "dft", "energy_above_hull_meV_per_atom": 0, "magnetic_order": "ferromagnetic", "kind_of_order_is_decided_in_this_method": false}, "notes_on_the_results": {"notes": ["In 10²¹ V/m², Vzz comes out as −7.32 (asymmetry 0.70) at Eu1 and −7.85 (asymmetry 0.79) at Eu2. That isn't given as a value, since the f shell isn't half full, and this calculation can't be relied on for which of its orbitals are filled.", "By Löwdin's projections, O1's p orbital along the axis of Vzz holds 1.61 electrons, and the two across it 1.74 each on average; O2's p orbital along the axis of Vzz holds 1.63 electrons, and the two across it 1.72 each on average; O3's p orbital along the axis of Vzz holds 1.63 electrons, and the two across it 1.72 each on average. These counts move charge from anions to cations, so they compare only between sites with like neighbours, and to about 0.03 electron. In our tests an imbalance of under 0.2 electron followed the gradient poorly.", "At Si, a coarser mesh of k-points may change the gradient by up to a quarter, or by 0.04 × 10²¹ V/m² where it is small.", "The remaining notes are on the crystal's structure and ground state.", "Its Eu has a moment of about 6 μB, which marks it as trivalent, or nearly so. The real trivalent ion has no moment in its ground state, since its orbital moment, which is left out here, cancels its spin. r²SCAN also puts its one empty majority-spin 4f level at or just above the Fermi level, which closes any real gap or makes it far too narrow.", "The magnetic order is undecided, since the lowest states are too close to rank with confidence.", "r²SCAN puts europium's filled 4f states too high, which often closes a gap, and then makes its magnetic order unreliable. In that functional the crystal's electrons nearly fill whole bands, so the real one may well be a semiconductor."]}, "run_times": {"this_property": ["r²SCAN single point with electric field gradients, 2 runs (20 atoms, spin-polarised): 3.6 min (336 k-points) and 10 min (686 k-points) on 16 vCPUs (Intel Xeon).", "r²SCAN single point (20 atoms, 336 k-points, spin-polarised): 3.4 min on 16 vCPUs (Intel Xeon).", "Together these used 4.6 vCPU-hours."]}}